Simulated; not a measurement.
{"formula": "BaFe2Se3", "space_group": "Pm", "property": "surface energy and band edges", "of": {"face": "(1 0 -2)", "terminations": ["Se, with Se at 0.43 Å and Se at 1.57 Å beneath it as cut", "Se, with Se at 0.73 Å beneath it as cut"]}, "method": {"name": "r²SCAN+rVV10 on a slab", "program": "dft"}, "notes": ["The cut isn't flat, but goes round some atoms.", "The cut breaks 12.5 Ba–Se (3.31 to 3.64 Å) bonds per nm², besides 2.5 Ba–Se (4.01 to 4.02 Å) contacts, for the two new faces together.", "The slab's two sides differ, so its energy and stress are their means, and any pair of numbers is in the order of the terminations.", "The slab is bare and stoichiometric. A learned potential (PET-OMat) chose its cut.", "The remaining notes are on the crystal's structure and ground state.", "r²SCAN's large moments can open a gap in a chalcogenide or pnictide of Fe, Co or Ni that is really a metal, as FeSe is, though a real gap may also be over twice as wide.", "r²SCAN+rVV10 can choose the wrong magnetic order, or give one to a crystal that really has none."], "caution": "Some of these results are doubtful; see the notes after them.", "values": {"mean_surface_energy_J_per_m2": null, "ionisation_energy_eV": null, "electron_affinity_eV": null}, "structure": {"cell": {"a": 7.526, "b": 5.403, "c": 7.591, "beta": 106.54}, "sites": [["Ba", "1a", 0, 0, 0], ["Ba", "1b", 0.3607, 0.5, 0.6459], ["Fe", "2c", 0.5244, 0.234, 0.2003], ["Fe", "2c", 0.8362, 0.2366, 0.457], ["Se", "1a", 0.102, 0, 0.4536], ["Se", "1a", 0.4504, 0, 0.9199], ["Se", "1a", 0.5674, 0, 0.4957], ["Se", "1b", 0.2673, 0.5, 0.1927], ["Se", "1b", 0.7815, 0.5, 0.1848], ["Se", "1b", 0.912, 0.5, 0.7267]], "relaxed_in": "r²SCAN+rVV10", "starting_structure": "a calculated one from the Materials Project", "slab": {"atoms": 120, "thickness_A": 18.5, "surface_cell": {"a": 10.81, "b": 15.76, "gamma": 70.0}}}, "ground_state": {"method": "r²SCAN+rVV10", "program": "dft", "energy_above_hull_meV_per_atom": 0, "magnetic_order": "antiferromagnetic"}, "notes_on_the_results": {"notes": ["As cut, the slab has an electric field inside, from a polar cut or from charge that passes between its sides, and it wasn't relaxed. Another termination of this face needn't have one. Such a field tilts a slab's levels, and makes its energy depend on its thickness. So its figures are unreliable, and none is given as a value.", "The remaining notes are on the crystal's structure and ground state.", "The crystal's relaxation began in space group Cmcm with 12 atoms in the primitive cell, and didn't keep that symmetry."], "on_the_method": {"known_error": "None applies, since it gives no value."}}, "run_times": {"this_property": ["The learned potential PET-OMat, first guess at the structure, which DFT may not use (24 atoms): 12 s on 4 vCPUs (AMD EPYC).", "The learned potential PET-OMat, screening and relaxations of candidate slabs, 5 runs (at most 96 atoms): from 75 s (1 face) to 3.2 min (13 faces) on 16 vCPUs, summing to 9.4 min.", "r²SCAN+rVV10 single point, 16 runs (spin-polarised): from 23 s (24 atoms, 54 k-points) to 8.2 min (24 atoms, 360 k-points) on 16 vCPUs, summing to 51 min.", "r²SCAN+rVV10 single point, 2 runs (24 atoms, spin-polarised): 2.2 min (80 k-points) and 2.4 min (60 k-points) on 4 vCPUs (AMD EPYC).", "r²SCAN+rVV10 single point, 2 runs (120 atoms, spin-polarised, cell with vacuum): 5.0 min (20 k-points) and 7.6 min (25 k-points) on 32 vCPUs.", "r²SCAN+rVV10 relaxation in a fixed cell (48 atoms, 9 k-points, spin-polarised, cell with vacuum, 6 steps): 7 s on one H100 GPU.", "r²SCAN+rVV10 relaxation in a fixed cell, 2 runs (72 atoms, spin-polarised, cell with vacuum): 3.4 min (9 k-points, 6 steps) and 5.3 min (6 k-points, 7 steps) on 16 vCPUs (AMD EPYC).", "r²SCAN+rVV10 relaxation in a fixed cell (120 atoms, 6 k-points, spin-polarised, cell with vacuum, 6 steps): 7.7 min on 32 vCPUs (AMD EPYC).", "r²SCAN+rVV10 single point with band energies, 4 runs (spin-polarised): from 17 s (24 atoms, 12 k-points, bands at 1 k-point) to 20 min (120 atoms, 6 k-points, bands at 12 k-points, cell with vacuum) on 16 vCPUs (AMD EPYC), summing to 25 min.", "HSE06 single point with band energies (24 atoms, 12 k-points, bands at 3 k-points, spin-polarised): 2.1 min on 32 vCPUs (AMD EPYC).", "HSE06 single point (48 atoms, 4 k-points, spin-polarised, cell with vacuum): 3.1 h on 32 vCPUs (AMD EPYC).", "HSE06 single point (72 atoms, 4 k-points, spin-polarised, cell with vacuum): 40 min on 32 vCPUs (Intel Xeon).", "Together these used 156 vCPU-hours and 7 s of an H100.", "These runs were for 5 cuts of its faces together."]}}